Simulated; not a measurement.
{"formula": "Ca2Pt2InGa3", "space_group": "Cm", "property": "electric field gradients and quadrupole couplings", "method": {"name": "r²SCAN", "program": "dft", "known_error": "These runs use's own PAW data, which differ from the ground state's."}, "notes": ["The gradients are for atoms at rest. Vzz is the tensor's principal value of largest size. A coupling is the size of eQVzz/h, for the isotope's tabulated quadrupole moment Q (Stone, IAEA, INDC(NDS)-0833, 2021). A site's number counts its element's sites in the structure's order.", "Spin–orbit coupling is left out, which can move the gradients at and beside Pt and In. In our tests it moved some heavy elements' by next to nothing, and Bi's in Bi₂Se₃ by over half."], "caution": "Some of these results are doubtful; see the notes after them.", "structure": {"cell": {"a": 10.321, "b": 4.299, "c": 7.201, "beta": 90.57}, "sites": [["Ca", "2a", 0, 0, 0], ["Ca", "2a", 0.1426, 0, 0.5259], ["Pt", "2a", 0.2785, 0, 0.0103], ["Pt", "2a", 0.8552, 0, 0.5345], ["In", "2a", 0.4355, 0, 0.3187], ["Ga", "2a", 0.4222, 0, 0.7164], ["Ga", "2a", 0.7132, 0, 0.8292], ["Ga", "2a", 0.7244, 0, 0.2157]], "relaxed_in": "r²SCAN", "starting_structure": "a calculated one from the Open Quantum Materials Database"}, "values": {"sites": {"Ca1": {"Vzz_1e21_V_per_m2": 2.99, "asymmetry": 0.98, "isotope": "43Ca", "quadrupole_coupling_size_MHz": 2.95, "highest_NQR_line_MHz": 0.567}, "Ca2": {"Vzz_1e21_V_per_m2": 3.19, "asymmetry": 0.86, "isotope": "43Ca", "quadrupole_coupling_size_MHz": 3.15, "highest_NQR_line_MHz": 0.62}, "Pt1": {"Vzz_1e21_V_per_m2": -13.1, "asymmetry": 0.91, "Vzz_axis": "along b"}, "Pt2": {"Vzz_1e21_V_per_m2": 9.82, "asymmetry": 0.75, "Vzz_axis": "at 44° to its shortest bond (to Ga)"}, "In": {"Vzz_1e21_V_per_m2": 7.6, "asymmetry": 0.66, "isotope": "115In", "quadrupole_coupling_size_MHz": 142, "highest_NQR_line_MHz": 22.8}, "Ga1": {"Vzz_1e21_V_per_m2": 6.12, "asymmetry": 0.07, "isotope": "69Ga", "quadrupole_coupling_size_MHz": 25.3, "highest_NQR_line_MHz": 12.7}, "Ga2": {"Vzz_1e21_V_per_m2": 6.2, "asymmetry": 0.3, "isotope": "69Ga", "quadrupole_coupling_size_MHz": 25.6, "highest_NQR_line_MHz": 13.0}, "Ga3": {"Vzz_1e21_V_per_m2": 6.28, "asymmetry": 0.21, "isotope": "69Ga", "quadrupole_coupling_size_MHz": 26.0, "highest_NQR_line_MHz": 13.1}}}, "ground_state": {"method": "r²SCAN", "program": "dft", "energy_above_hull_meV_per_atom": 11, "magnetic_order": "none"}, "notes_on_the_results": {"notes": ["By Löwdin's projections in the DFT code, Pt1's d orbitals hold 9.02 electrons, and dxy + dx²−y² − (dxz + dyz)/2 − dz² is +0.03, with z along the axis of Vzz; Pt2's d orbitals hold 9.04 electrons, and dxy + dx²−y² − (dxz + dyz)/2 − dz² is −0.05, with z along the axis of Vzz. These counts move charge from anions to cations, so they compare only between sites with like neighbours, and to about 0.03 electron. A positive imbalance makes Vzz more positive, but uneven p orbitals, which aren't counted, often outweigh it.", "The gradient at Pt1 and Pt2 is what is left of large parts that cancel.", "At Ca1, Ca2, In, Ga1, Ga2 and Ga3, a coarser mesh of k-points may change the gradient by up to a quarter, or by 0.04 × 10²¹ V/m² where it is small.", "We haven't compared a gradient at Pt1 and Pt2 with measurement, so the known error doesn't cover it.", "Where the asymmetry is near 1, Vzz's sign and axis say little."]}, "run_times": {"this_property": ["r²SCAN single point with electric field gradients (8 atoms, 2,560 k-points): 62 s on 16 vCPUs (Intel Xeon).", "r²SCAN single point with electric field gradients on a coarser k-mesh as a check (8 atoms, 1,344 k-points): 3.2 min on 4 vCPUs (Intel Xeon).", "r²SCAN single point (8 atoms, 576 k-points): 25 s on 16 vCPUs (Intel Xeon).", "Together these used 36 vCPU-minutes."]}}